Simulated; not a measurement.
{"step": "Cu(P(CH3)3)(acac)* → Cu(P(CH3)3)* + acac*", "covered_by": "Cu*, 40 in the cell, or 21.9 a nm²", "abbreviations": {"acac": "acetylacetonate, C5H7O2"}, "face": "θ-CuAl₂(001)", "about": "Part of a network of reactions for the thermal atomic layer deposition of CuAl2 on itself. The slab was cut from the crystal at rev-vdW-DF2's lattice (a = 6.044, c = 4.870 Å), and is 7.1 Å thick, with its lowest 55% of atoms held and Al outermost. In rev-vdW-DF2 it had the lowest surface energy of 29 endings of 9 low-index faces that aren't polar, each in its smallest cell, at chemical potentials midway between those of the film's equilibria with its two neighbouring solids. In rev-vdW-DF2's tests of this slab with Cl, CO and an adatom, a finer k-mesh than the energies' moved an energy of adsorption by up to 0.07 eV (5.8%), a wider cell (where the site was the same) by 0.02 eV (1.8%), and more held layers by 0.10 eV (8.0%), where the percentages are of those energies' mean size. The film is taken to be this form of the crystal, though it may grow in another, or be amorphous.", "method": "Plane-wave PAW DFT in our DFT code. rev-vdW-DF2 made the structures and vibrations, from starts that learned potentials proposed, and r²SCAN+rVV10, optB88-vdW and RPBE are single points on those structures. optB88-vdW is close kin to rev-vdW-DF2, so their agreement shows little. RPBE has no dispersion, so it binds large fragments too weakly, to the slab and to each other. A star marks what is adsorbed. Energies are electronic, with no zero-point energy unless they say so. PET-MAD ran with D3 dispersion. The slab is Al80Cu30, with its lowest 60 atoms held, in a cell of 1.83 nm² by 27.5 Å, with a dipole correction. Its k-mesh is 2×2 shifted for structures and 3×3 for energies, which are extrapolated from a Gaussian smearing of 0.2 eV. Each energy had a search for lower electronic states. rev-vdW-DF2's also tested for a magnet, and the other methods have spin only where it found one. In a bond or a structure the slab's atoms are marked (s) and the layer's (l), and z is from the slab's highest atom under the layer alone. Atoms count as bonded within 1.22 times the sum of their covalent radii plus 0.1 Å, and hollows of different stacking aren't told apart. Wavenumbers are with the slab held still, so by the reduced mass the stretch of a bond to one of its atoms is too low, by up to about half where that atom is much the lighter. The layer is held still too, so the stretch of a heavy atom's bond to one of its light atoms can be several times too low. The layer serves as the surface. Its atoms stay near their places in the lowest arrangement found in which all touch the slab, and none of the slab's moves by over about 1.8 Å. Each energy is taken against that layer alone. Whatever the equation names is added to the whole layer. Whether such a layer would form, or last at a process's temperature, isn't tested here. Each reactant and product is at its lowest found, in a cell of its own with the whole layer.", "the_layer_alone_in_rev-vdW-DF2": {"copies_by_their_bonds": {"Cu to 1 Al": 15, "Cu to 4 Al": 12, "Cu to 6 Al and 2 Cu": 3, "Cu to 2 Al": 3, "Cu to 3 Al and 1 Cu": 2, "Cu to 3 Al": 2, "Cu to 7 Al and 2 Cu": 1, "Cu to 6 Al and 1 Cu": 1, "Cu to 6 Al": 1}, "contacts_of_bonding_length_between_copies": {"Cu–Cu": 100}, "it_rebuilds_the_face": "It moves atoms of the slab by up to about 1.6 Å."}, "search": "The learned potential PET-MAD began 32 scans, and refined the lowest. DFT tried 3 of its lowest paths, and a lower one may exist. Moves between sites are taken to be faster than the step.", "known_errors": ["Against 15 barriers of small molecules on Ru, Rh, Ir and NiAl, derived from measurements (three are those of functionals that match molecular beams, one of them RPBE), the mean absolute error was 0.41 eV (46% of the mean size) in rev-vdW-DF2, 0.50 (55%) in r²SCAN+rVV10, 0.35 (39%) in optB88-vdW and 0.16 (18%) in RPBE. On average rev-vdW-DF2 put the 7 from the gas 0.56 eV (77%) too low, the 5 splittings on the surface 0.29 eV (31%) too low and the 3 recombinations 0.28 eV (22%) too high. In rev-vdW-DF2, 29 differences between them of over 0.2 eV (0.87 on average) were 58% off, and 86% had the right sign. So rev-vdW-DF2 missed our pass mark (0.2 eV and 25%, with differences under 50% off and 85% right in sign). RPBE met it. Trends between faces are barely tested. No measured case had a halogen, a precursor or a large ligand, or was on Mo or a silicide.", "In all 26 whole reactions that were checked against tabulated enthalpies (of metal halides, carbonyls and RuO₄), all four methods put the way from the gaseous precursor to the film too far uphill, by a mean 1.6 to 1.9 eV a molecule (47% to 57% of the mean size). Their spread doesn't show this error, and how it's shared among the steps is unknown.", "That check is of clean faces. Among spectators only two values were checked, water's binding among O on Ru and CO's barrier to burning among O on Rh (with 0.44 of a layer, against the measured 0.5), and the mean absolute error was 0.18 eV (20% of the mean size) in rev-vdW-DF2, 0.33 (37%) in r²SCAN+rVV10, 0.18 (21%) in optB88-vdW and 0.27 (30%) in RPBE. These are too few for a pass.", "A lower arrangement may exist. A fragment that is no step's reactant has seldom had such a start.", "Of 161 random states and tops on covered faces, a search twice as long from another seed found one lower by over 0.1 eV for 29 (18%), by 1.12 eV at most, and only a higher one for 25. It found one for 1 of the 2 that had none.", "In 14 random cases with no spin in the narrower cells, VASP's r²SCAN+rVV10 gave the saddles' heights over their two ends within 0.008 eV of this program's on average (1.0% of their mean size), and 0.04 eV at worst."], "outcome": "The top is a saddle that was converged on DFT's forces, with a negative curvature along its mode. DFT relaxations from its two sides gave the structures before and after it. Those could stop at 0.05 eV/Å, so either may be a shelf and no true minimum.", "top_above_the_reactants_eV": {"covered": {"rev-vdW-DF2": 0.39, "r²SCAN+rVV10": 0.35, "optB88-vdW": 0.4, "RPBE": 0.42, "range": "0.07 eV, 18% of their mean size (0.05 eV without RPBE)"}}, "top_above_the_free_molecule_eV": {"covered": {"rev-vdW-DF2": -2.44, "r²SCAN+rVV10": -3.25, "optB88-vdW": -2.55, "RPBE": -0.1, "range": "3.15 eV, 151% of their mean size (0.81 eV without RPBE)", "signs": "agree"}, "clean": {"rev-vdW-DF2": -3.55, "r²SCAN+rVV10": -3.79, "optB88-vdW": -3.79, "RPBE": -1.59}}, "rates": {"about": "By transition-state theory, at kT/h over the highest in free energy of the top and the two sides, with no tunnelling, diffusion or count of equivalent paths. Where two fragments meet, a constant is per site, and is to be multiplied by both coverages. The adsorbate's atoms vibrate harmonically on a rigid slab, with imaginary modes and those under 50 cm⁻¹ raised to that, which understates the entropy of what is loosely bound. They leave out the layer's own vibrations and the entropy of its arrangements. The products apart have no energy here, so no rise to them is counted.", "°C": [200, 300, 400], "forward": {"rev-vdW-DF2_zero_point_change_to_the_top_eV": -0.02, "rev-vdW-DF2_prefactor_over_the_top_at_300_°C_per_s": "2.4e+12", "log10_rate_constant_per_s": {"rev-vdW-DF2": [8.4, 9.1, 9.6], "r²SCAN+rVV10": [8.8, 9.4, 9.9], "optB88-vdW": [8.3, 9.0, 9.5], "RPBE": [8.0, 8.8, 9.3], "range": [0.8, 0.6, 0.6], "range_without_RPBE": [0.5, 0.4, 0.4]}}, "from_the_gas": {"about": "Of an ideal gas that is trapped at every collision, and then either leaves or takes this step, on 15 sites a nm².", "collisions_per_site_and_s_at_10_Pa": [5200.0, 4700.0, 4400.0], "log10_chance_per_collision": {"rev-vdW-DF2": [0.0, 0.0, 0.0], "r²SCAN+rVV10": [0.0, 0.0, 0.0], "optB88-vdW": [0.0, 0.0, 0.0], "RPBE": [-5.5, -5.6, -5.6], "range": [5.5, 5.6, 5.6], "range_without_RPBE": [0.0, 0.0, 0.0]}}}, "in_rev-vdW-DF2": {"apart": {"Cu(P(CH3)3)(acac)*": "Cu to 4 Cu; O to 1 Cu (×2); C to 1 Cu"}, "along_the_path": {"before": {"eV_against_the_top_on_the_structures_mesh": -0.16, "parting_Cu1–O15_Å": 2.15, "bonded": "Cu to 5 Cu; O to 1 Cu (×2); C to 1 Cu"}, "top": {"eV_against_the_top_on_the_structures_mesh": 0.0, "parting_Cu1–O15_Å": 2.36, "bonded": "Cu to 4 Cu; O to 1 Cu (×2); C to 1 Cu"}, "after": {"eV_against_the_top_on_the_structures_mesh": -0.23, "parting_Cu1–O15_Å": 3.22, "bonded": "Cu to 5 Cu; O to 1 Cu (×2); C to 1 Cu"}}, "at_the_top": {"bonds_to_the_slab_Å": {"Cu1–Cu(l)": [2.5, 2.5, 2.51, 2.68], "O7–Cu(l)": [2.02], "C8–Cu(l)": [2.2], "O15–Cu(l)": [2.07]}, "own_bonds_Å": {"C2–C6": 1.51, "C6–O7": 1.28, "C6–C8": 1.44, "C8–C10": 1.43, "C10–C11": 1.51, "C10–O15": 1.28, "Cu1–P20": 2.24, "C16–P20": 1.83, "P20–C21": 1.83, "P20–C25": 1.83}, "bader_charge_e": -0.28, "bader_charges_e": {"Cu1": 0.25, "C2": 0.0, "C6": 0.77, "O7": -1.15, "C8": -0.16, "C10": 0.79, "C11": -0.0, "O15": -1.15, "C16": -0.55, "P20": 1.57, "C21": -0.54, "C25": -0.52}, "work_function_eV": {"the_layer_alone": 4.73, "with_it": 3.79}, "wavenumbers_cm-1": "37 41 44 48 60 74 77 91 101 108 113 126 139 147 161 179 194 213 216 219 222 239 247 250 270 330 349 380 500 512 581 628 649 712 713 768 822 824 833 878 894 927 933 937 960 988 991 1000 1177 1202 1256 1263 1282 1327 1339 1358 1383 1394 1395 1403 1405 1406 1409 1411 1420 1424 1454 1470 2883 2922 2924 2925 2945 2975 2985 2991 3004 3007 3014 3024 3028 3036 3042 3059"}}, "notes": ["On the clean face, the Cu–O distance is already 2.24 Å in the minimum before the saddle, which is past what counts as a bond."], "doubts": ["Some of these results are doubtful; see the notes after them."], "notes_on_the_results": {"doubts": ["Cu(P(CH3)3)(acac)* moves distant atoms of the slab or the layer by up to 0.8 Å, so its energy may include a change of the face itself.", "Cu(P(CH3)3)(acac)* is 0.21 eV higher in rev-vdW-DF2 in the lowest pose found with no bond past the usual limit.", "In rev-vdW-DF2 1 of 4 starts of Cu(P(CH3)3)(acac)* didn't stay as they were. The lowest of those became Cu(P(CH3)3)* + acac*, 0.25 eV below the given state, which may be short-lived.", "On PET-MAD 42 of 112 starts of Cu(P(CH3)3)(acac)* broke up, so it may split as it lands. Its state is only the lowest that stayed whole.", "On a rigid slab the saddle has no imaginary mode, so its lowest one is left out of the rates.", "The top moves an atom of the slab or the layer by 0.88 Å, so it doesn't simply lie on the face as that was cut.", "The top is taken against the reactant's rearranged layer too.", "The layer itself may not last. In rev-vdW-DF2 a structure of it in which one of the slab's atoms left its site lay 0.98 eV lower, and was set aside."]}, "run_times": ["a search for a fragment's layers with the learned potential PET-MAD (153 atoms): 6,309 s on 16 vCPUs (AMD EPYC).", "anneals by molecular dynamics, and relaxations with a learned potential, and not DFT (150 atoms): 49 s on one shared H100.", "relaxations with a learned potential, and not DFT (150 atoms): 2 s on one shared H100.", "rev-vdW-DF2 relaxation of a slab in our DFT code, 5 runs (150 atoms): 393 to 1,062 s each on 16 vCPUs (AMD EPYC, Intel Xeon).", "a run of our DFT code that needed more memory, 4 runs (150 to 178 atoms): 241 to 640 s each on 16 vCPUs (AMD EPYC, Intel Xeon).", "rev-vdW-DF2 single point on a slab in our DFT code, with a search for lower electronic states, 4 runs (150 to 178 atoms): 210 to 579 s each on 32 vCPUs (AMD EPYC, Intel Xeon).", "a search for a fragment's poses with the learned potential PET-MAD (178 atoms): 5,421 s on 16 vCPUs (Intel Xeon).", "a search for a step's saddles with the learned potential PET-MAD (178 atoms): 4,267 s on 16 vCPUs (Intel Xeon).", "rev-vdW-DF2 search for a saddle and its ends in our DFT code, with the learned potential PET-MAD choosing the steps (178 atoms): 2,517 s on 16 vCPUs (Intel Xeon).", "r²SCAN+rVV10 single point on a slab in our DFT code, with a search for lower electronic states, 3 runs (150 to 178 atoms): 329 to 451 s each on 16 vCPUs (AMD EPYC, Intel Xeon).", "optB88-vdW single point on a slab in our DFT code, with a search for lower electronic states, 3 runs (150 to 178 atoms): 139 to 441 s each on 16 vCPUs (Intel Xeon).", "RPBE single point on a slab in our DFT code, with a search for lower electronic states, 3 runs (150 to 178 atoms): 112 to 145 s each on 16 vCPUs (Intel Xeon).", "rev-vdW-DF2 single point on a slab in our DFT code, with a search for lower electronic states, 2 runs (150 atoms): 87 to 130 s each on 16 vCPUs (Intel Xeon).", "rev-vdW-DF2 force constants of an adsorbate by finite differences in our DFT code, 5 runs (178 atoms): 1,588 to 2,273 s each on 16 vCPUs (AMD EPYC, Intel Xeon)."]}